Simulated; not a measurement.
{"formula": "Sr3Pd4As4", "space_group": "Immm", "property": "relaxed structure and formation energy", "method": {"name": "r²SCAN", "program": "dft", "known_error": "On compounds other than oxides and halides in our tests, it missed measured formation enthalpies by 0.06 eV per atom and volumes by 1.6% on average. Its competing phases and elements may have used any of our builds. Put on one zero, their energies agreed within 0.13 meV per atom in nine of ten, but about one magnetic run in fifty ended in another state."}, "notes": ["A learned potential took the relaxation's first steps, and DFT finished it. No distortion of lower symmetry was looked for, except any that an order of spins or orbitals brings, so the crystal may be unstable against one.", "The hull is built from a list of measured and predicted phases of these elements, in the same method. Most of those were relaxed by a learned potential and then loosely by DFT, which in a few left the potential's cell as it was.", "In our tests the cohesive energies of 22 transition metals missed by 0.4 eV per atom on average, and a compound carries its elements' errors in proportion.", "The states at the Fermi level are averaged over about 0.1 eV.", "A label such as Sr1 counts that element's sites, in the structure's order.", "The formation energy is relative to fcc Sr (ferromagnetic in r²SCAN, unlike the real metal; the moments lower that metal by about 8 meV per Sr atom), fcc Pd (ferromagnetic in r²SCAN, unlike the real metal; the moments lower that metal by about 10 meV per Pd atom) and black As (not its usual form)."], "structure": {"cell": {"a": 4.368, "b": 4.387, "c": 25.001}, "sites": [["Sr", "2a", 0, 0, 0], ["Sr", "4j", 0.5, 0, 0.1483], ["Pd", "4i", 0, 0, 0.2488], ["Pd", "4j", 0.5, 0, 0.4025], ["As", "4i", 0, 0, 0.4486], ["As", "4j", 0.5, 0, 0.3037]], "relaxed_in": "r²SCAN", "before_relaxation": {"source": "a calculated one from the Alexandria database", "space_group": "Immm", "cell": {"a": 4.414, "b": 4.419, "c": 25.147}, "sites": [["Sr", "2a", 0, 0, 0], ["Sr", "4j", 0.5, 0, 0.1484], ["Pd", "4i", 0, 0, 0.2491], ["Pd", "4j", 0.5, 0, 0.4029], ["As", "4i", 0, 0, 0.4483], ["As", "4j", 0.5, 0, 0.3035]]}}, "values": {"formation_energy_eV_per_atom": -0.971, "energy_above_hull_meV_per_atom": 19, "cohesive_energy_eV_per_atom": 4.0, "band_gap_eV": 0.0, "states_at_fermi_level_per_eV_per_atom": 0.49, "unenhanced_sommerfeld_coefficient_mJ_per_K2_per_mol_of_atoms": 1.16, "density_g_per_cm3": 6.85, "volume_Å3_per_atom": 21.78, "magnetic_order": "none", "dimensions_of_bonding": 3, "is_polar": false, "nearest_neighbours_Å": {"Pd–As": 2.47, "Sr–As": 3.27, "Sr–Pd": 3.28}, "neighbours": {"Sr1": "4 Pd at 3.28 Å and 8 As at 3.35 Å", "Sr2": "6 As (2 at 3.27 and 4 at 3.32 Å) and 8 Pd (2 at 3.33, 4 at 3.35 and 2 at 3.38 Å) [SrAs₆ trigonal prism; 1 more As at 3.88 Å]", "Pd1": "4 As (2 at 2.56 and 2 at 2.58 Å) and 4 Pd at 3.10 Å [PdAs₄ tetrahedron, angles 106 to 118°]", "Pd2": "3 As at 2.47 Å and 6 Sr (2 at 3.28 and 4 at 3.35 Å) [PdAs₃ trigonal plane]", "As1": "2 Pd at 2.47 Å, 1 As at 2.57 Å and 6 Sr (2 at 3.27 and 4 at 3.35 Å)", "As2": "5 Pd (1 at 2.47, 2 at 2.56 and 2 at 2.58 Å) and 4 Sr at 3.32 Å"}, "lowest_mixture_of_other_formulas": [{"formula": "Sr4Pd5As5", "space_group": "Cmcm", "share_of_atoms": 0.636, "formation_energy_eV_per_atom": -1.011, "structure_is_by_analogy": true}, {"formula": "Sr2Pd3As3", "space_group": "Immm", "share_of_atoms": 0.364, "formation_energy_eV_per_atom": -0.951, "structure_is_by_analogy": true}], "energy_above_that_mixture_meV_per_atom": 18}, "notes_on_the_results": {"notes": ["Through its 8 As, Sr1 shares faces with 4 Sr, edges with 8 Sr and 4 Pd, and corners with 8 Sr and 8 Pd. Through its 6 As, Sr2 shares faces with 2 Sr, edges with 4 Sr and 8 Pd, and corners with 8 Sr (Sr–As–Sr 136 to 138°) and 8 Pd. Through its 4 As, Pd1 shares edges with 4 Sr and 4 Pd, and corners with 8 Sr and 8 Pd (Pd–As–Pd 116 to 122°). Through its 3 As, Pd2 shares edges with 6 Sr, and corners with 4 Sr and 6 Pd (Pd–As–Pd 121 to 124°).", "The crystal lies 19 meV per atom above another structure of this formula, one from OQMD in space group Pmmm. That structure has a formation energy of −0.991 eV per atom and 21.7 Å³ per atom, and is listed with 11 atoms in its primitive cell. On its own mesh of k-points, that structure's gap is zero in r²SCAN.", "No lower state came from starting with parallel or opposed spins."]}, "run_times": {"relaxation_and_ground_state": ["The learned potential PET-MAD, first guess at the structure, which DFT may not use (11 atoms): 13 s on 4 vCPUs (Intel Xeon).", "r²SCAN single point, 9 runs (11 atoms): from 17 s (240 k-points, light settings) to 35 s (128 k-points, spin-polarised, light settings) on 4 vCPUs (Intel Xeon), summing to 3.9 min.", "r²SCAN single point, 4 runs (22 atoms, spin-polarised, light settings): from 12 s to 24 s (both of those: 64 k-points) on 16 vCPUs, summing to 74 s.", "r²SCAN relaxation (11 atoms, 144 k-points, 5 steps): 10 s on 16 vCPUs (Intel Xeon).", "r²SCAN single point with band energies (11 atoms, 200 k-points, bands at 171 k-points): 14 s on 16 vCPUs (AMD EPYC).", "Together these used 43 vCPU-minutes."]}}